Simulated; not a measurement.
{"series": "Guests put into the same voids of amorphous Ta₄₀W₃₅Si₂₅, in which only the guest changes", "guest": "Ag", "host": "amorphous Ta₄₀W₃₅Si₂₅", "what": "One extra Ag atom, put in turn into each cell's roomiest void and the roomiest that lies 4.5 Å or more from that, and the lowest way that was found out of the place in which it comes to rest. That can be the site of a host atom, which it has pushed away. These are single hops, often uphill or with neighbours moving too, and not a path across the film.", "method": "Plane-wave PAW DFT in our DFT code, in neutral cells at the host's own lattice, with a Gaussian smearing of 0.1 eV and no vibrational terms. r²SCAN relaxed the atoms to about 0.025 eV/Å, and ran climbing-image elastic bands to 0.06, at the one k-point (¼, ¼, ¼) and without the program's default test that a top has only one unstable direction. Its energies are single points with a search for lower electronic states, on a shifted 2×2×2 mesh, with a smooth cutoff centred on 510 eV, and are extrapolated to no smearing. PBEsol and RPBE have the same structures, scaled to the host's volume in that functional, with no relaxation or search of their own, so a very low barrier can come out negative. They start from r²SCAN's state, or for a foreign guest from V to Ni afresh, with a moment on it.", "search": "The learned potential PET-MAD-S 1.6 let the guest fall, up to six times, to any lower state that it found within 2 Å or behind a barrier under 0.3 eV. It then pulled it in up to 16 directions until it rested in a well 2 Å or more away, and relaxed up to six of those paths. r²SCAN ran up to four of the lowest. From r²SCAN's start, another learned potential then made bands to up to 32 points around the guest, and r²SCAN ran up to three of the lowest. Where r²SCAN met a lower start, both searches proposed again from there, for up to six rounds in all. r²SCAN's lowest band from the last start that moves the guest 1.8 Å or more is given, with any that ends in a well preferred. In 2 of the voids a like guest's result pointed to a much lower path or site, so its path, or its whole structure with this guest in its place, was tried too, with more rounds from any lower start. ", "definitions": "The solution energy is the cell's with the guest, less the host's and that of an atom of the guest's element. Where the host relaxed to a lower state once the guest was taken out, that state is the reference (host_settled_by_eV). The barrier is the path's top over its start, and the top over the element is the sum of those two. Any settling of the glass along the path counts in its top and end. An element's reference is its crystal, relaxed in each functional: face-centred cubic Ag. A rate is (kT/h) exp(−barrier/kT), with that prefactor assumed, for a guest that is already at the start. It ignores the hop back, and so is no rate of diffusion. Neighbours lie within 0.45 Å of the sum of the two covalent radii. Charges and volumes are Bader's, and are null where the program warned of unstable basins at or beside the guest, and for Be, whose charges proved erratic. Moments are Hirshfeld's, and in a host that is otherwise no magnet a small one on the cell alone may be an artefact. atoms_near lists those within 3.6 Å of the guest, by their x, y and z from it in Å. band is at the one k-point, and gives each image's distance of the guest from its start in Å, and its energy in eV. Of the other bands, an unfinished one was usually stopped as too high, so its top is no saddle, and one to no well ends under 0.05 eV below its top. band's_warnings are the program's own codes. estimated_change_at_a_relaxed_volume_eV comes from the pressures and the bulk modulus, and isn't included in any value.", "lab_check": "This missed its check. It rests on three loose measurements of Cu's activation energy, with a mark of 25% on average. The last probably includes the energy of solution, and our mean top over the element is 58% under it. We found no value that we could use for amorphous Ta–N, Ta–Si–N, Ti–Si–N, W–N or a carbide. In 32 scored cases in metallic glasses the same barrier was on average 53% off, and too low in all. So these single hops' barriers and rates shouldn't be taken for those of long-range diffusion. No solution energy was checked.", "known_errors": "Sites differ, so in nitrides and carbides a case's mean solution energy has a standard error of about 0.24 eV (34% of its typical size), and its mean barrier one of 0.23 eV (18%). In other hosts those are 0.16 eV (26%) and 0.18 eV (16%). A missed path leaves a barrier too high, and a missed site leaves a solution energy too high and usually its barrier too low. A settling of the glass that no run exposed counts as binding, and leaves a solution energy too low. The later rounds of the search lowered the first round's top by over 0.1 eV in 161 of 791 voids. In 5% of hops the motion across the top is chiefly the host's, so the barrier of the guest's own step may differ. In 15 cases, a search twice as hard from another seed moved 90 solution energies by a mean of 0.24 eV (31% of their mean size): 22 down and 14 up by over 0.1 eV, and at worst by 2.0. It moved 88 barriers by a mean of 0.29 eV (22% of their mean size): 22 down and 24 up by over 0.1 eV, and at worst by 2.5. It moved those 15 cases' mean barriers by a mean of 0.16 eV (12% of their mean size). Going from the one k-point to the mesh moved 1309 barriers of voids and vacancies by a mean of 0.05 eV (5% of their mean size), and a 3×3×3 mesh then moved 16 voids' barriers by a mean of 0.02 eV (1% of their mean size). VASP's r²SCAN, on the same structures, differed from 23 barriers by a mean of 0.005 eV (0.5% of their mean size). The test of a top's order left 13 voids' barriers unchanged, 12 of them in metallic glasses. Three more, in trial cells of nitrides, gave no comparison, as the repeat found a lower start. No larger cell was tried.", "the_host": {"cells": "3 periodic cells with no surface, chosen from four or five for a low energy and no strong Bragg peak, though so small a cell can be partly ordered or demixed. Learned potentials quenched them from the melt (NEP89, under 1 GPa, at about 4 and 60 K/ps). The learned PET-MAD-S 1.6 annealed each briefly and kept whichever of 570 or more local disturbances, swaps of unlike atoms among them, lowered it, and r²SCAN relaxed it to about zero stress. Such a glass can still settle further, and a deposited film can be more porous, less pure or crystalline.", "atoms_in_a_cell": {"Si": 25, "Ta": 40, "W": 35}, "in_r²SCAN_without_spin": {"density_g_cm3": 14.7, "one_cell's_rough_bulk_modulus_GPa": 240, "states_at_the_Fermi_level_per_eV_and_atom": 0.52, "mean_Bader_charges_e": {"Si": -0.92, "Ta": 0.78, "W": -0.23}}}, "over_the_voids": {"solution_energy_eV": {"count": 6, "mean": {"r²SCAN": 1.87, "PBEsol": 1.61, "RPBE": 1.84}, "r²SCAN's_range": [2.48], "r²SCAN's_standard_error": 0.18, "methods'_agreement_beyond_0.05_eV": {"on_each_member's_sign": {"agree": 6, "disagree": 0}, "on_each_pair's_order": {"agree": 13, "disagree": 0, "too_close_to_tell": 2}}}, "barrier_eV": {"count": 6, "mean": {"PBEsol": 1.3, "RPBE": 1.19}, "r²SCAN's_range": [0.86], "r²SCAN's_standard_error": 0.25, "methods'_agreement_beyond_0.05_eV": {"on_each_member's_sign": {"agree": 6, "disagree": 0}, "on_each_pair's_order": {"agree": 12, "disagree": 1, "too_close_to_tell": 2}}}, "top_over_the_element_eV": {"count": 6, "mean": {"r²SCAN": 3.16, "PBEsol": 2.91, "RPBE": 3.03}, "r²SCAN's_standard_error": 0.19, "methods'_agreement_beyond_0.05_eV": {"on_each_member's_sign": {"agree": 6, "disagree": 0}, "on_each_pair's_order": {"agree": 14, "disagree": 0, "too_close_to_tell": 1}}}}, "voids": [{"cell": 1, "took_the_site_of_a_host_atom": "Si", "solution_energy_eV": {"r²SCAN": 1.29, "PBEsol": 1.16, "RPBE": 1.42}, "end_over_start_eV": {"PBEsol": 1.19, "RPBE": 1.25}, "log10_of_the_hop's_rate_per_s": {"100 °C": {"r²SCAN": -21.3, "PBEsol": -19.1, "RPBE": -18.0, "spread": 3.3}, "400 °C": {"r²SCAN": -5.8, "PBEsol": -4.6, "RPBE": -4.0, "spread": 1.8}}, "in_r²SCAN": {"start's_distance_from_the_void_Å": 1.8, "at_the_start": {"neighbours": {"Si": {"count": 3, "shortest_Å": 2.39, "mean_Å": 2.67}, "Ta": {"count": 5, "shortest_Å": 2.63, "mean_Å": 2.85}, "W": {"count": 3, "shortest_Å": 2.76, "mean_Å": 3.13}}, "charge_e": -0.61, "volume_Å³": 17.7, "moment_μB": 0.0, "atoms_near": "Si -2.24 -0.78 0.27; Ta 1.46 0.29 -2.17; Si 1.64 -1.99 -0.86; Ta 2.38 1.04 0.86; W -2.23 1.63 0.08; Ta -0.79 0.04 2.75; Si 0.74 2.82 -0.16; Ta -0.86 -2.80 -0.57; Ta -2.05 -0.31 -2.25; W -0.81 2.16 -2.14; W 0.62 2.48 2.35"}, "host_atoms_displaced_over_1_Å_at_the_start": {"Si": 1}, "rise_in_the_cell's_pressure_on_insertion_GPa": 2.06, "estimated_change_at_a_relaxed_volume_eV": {"solution_energy": -0.09, "barrier": -0.03}, "at_the_top": {"neighbours": {"Si": {"count": 2, "shortest_Å": 2.35, "mean_Å": 2.37}, "Ta": {"count": 5, "shortest_Å": 2.65, "mean_Å": 3.0}, "W": {"count": 3, "shortest_Å": 2.54, "mean_Å": 2.64}}, "charge_e": -0.83, "volume_Å³": 16.3, "moment_μB": 0.0, "atoms_near": "Si 1.46 1.84 -0.06; Si 0.46 -2.35 0.21; W -2.52 -0.20 -0.29; W -0.86 0.52 -2.42; Ta 2.48 -0.58 0.75; W 0.85 1.06 2.40; Ta 1.19 -1.50 -2.19; Ta -0.64 -1.41 2.46; Ta -1.35 2.67 0.14; Si -2.00 0.96 2.22; Ta 2.68 0.92 -2.07"}, "moving_most_across_the_top": "Si, 2.4 Å from the guest", "at_the_end": {"neighbours": {"Si": {"count": 1, "shortest_Å": 2.41, "mean_Å": 2.41}, "Ta": {"count": 5, "shortest_Å": 2.61, "mean_Å": 2.88}, "W": {"count": 4, "shortest_Å": 2.52, "mean_Å": 2.72}}, "charge_e": -0.99, "volume_Å³": 17.0, "moment_μB": 0.0}, "jump_Å": 1.93, "neighbours_left_behind": 5, "other_atoms_that_moved_over_1_Å": ["Si 2.9"], "band": [[0.0, 0.0], [0.3, 0.25], [0.9, 0.77], [1.5, 1.55], [1.8, 1.47], [1.6, 2.46], [1.0, 2.25], [0.6, 2.1], [0.5, 1.99], [1.3, 2.13], [1.9, 1.34]], "other_bands'_tops_eV": ["2.83", "3.24", "3.26", "3.34", "3.74 (unfinished)", "3.34 (unfinished)"], "moved_with_spin": false, "rise_in_the_cell's_pressure_from_start_to_top_GPa": 0.35}}, {"cell": 1, "took_the_site_of_a_host_atom": "Si", "solution_energy_eV": {"r²SCAN": 1.67, "PBEsol": 1.53, "RPBE": 1.69}, "barrier_eV": {"r²SCAN": 0.86, "PBEsol": 0.91, "RPBE": 0.82}, "top_over_the_element_eV": {"PBEsol": 2.44, "RPBE": 2.51}, "end_over_start_eV": {"r²SCAN": 0.53, "PBEsol": 0.53, "RPBE": 0.53}, "log10_of_the_hop's_rate_per_s": {"100 °C": {"r²SCAN": 1.2, "PBEsol": 0.6, "RPBE": 1.9, "spread": 1.3}, "400 °C": {"r²SCAN": 6.7, "PBEsol": 6.3, "RPBE": 7.0, "spread": 0.7}}, "in_r²SCAN": {"start's_distance_from_the_void_Å": 2.1, "at_the_start": {"neighbours": {"Si": {"count": 2, "shortest_Å": 2.56, "mean_Å": 2.73}, "Ta": {"count": 5, "shortest_Å": 2.7, "mean_Å": 2.94}, "W": {"count": 4, "shortest_Å": 2.71, "mean_Å": 2.89}}, "charge_e": -0.65, "volume_Å³": 17.8, "moment_μB": 0.0}, "host_atoms_displaced_over_1_Å_at_the_start": {"Si": 1}, "rise_in_the_cell's_pressure_on_insertion_GPa": 2.45, "estimated_change_at_a_relaxed_volume_eV": {"solution_energy": -0.13, "barrier": -0.03}, "at_the_top": {"neighbours": {"Si": {"count": 2, "shortest_Å": 2.5, "mean_Å": 2.64}, "Ta": {"count": 5, "shortest_Å": 2.57, "mean_Å": 3.05}, "W": {"count": 3, "shortest_Å": 2.64, "mean_Å": 2.91}}, "charge_e": -0.45, "volume_Å³": 17.7, "moment_μB": 0.0}, "moving_most_across_the_top": "the guest", "at_the_end": {"neighbours": {"Si": {"count": 3, "shortest_Å": 2.38, "mean_Å": 2.52}, "Ta": {"count": 5, "shortest_Å": 2.62, "mean_Å": 2.86}, "W": {"count": 2, "shortest_Å": 2.83, "mean_Å": 2.97}}, "charge_e": -0.64, "volume_Å³": 17.5, "moment_μB": 0.0}, "jump_Å": 2.09, "neighbours_left_behind": 6, "other_atoms_that_moved_over_1_Å": [], "band": [[0.0, 0.0], [0.0, 0.05], [0.2, 0.25], [0.7, 0.72], [1.2], [1.7, 0.78], [2.1, 0.63]], "other_bands'_tops_eV": ["0.98", "0.98"], "moved_with_spin": false, "rise_in_the_cell's_pressure_from_start_to_top_GPa": 0.27}}, {"cell": 2, "solution_energy_eV": {"r²SCAN": 2.28, "PBEsol": 2.03, "RPBE": 2.22}, "barrier_eV": {"r²SCAN": 0.97, "PBEsol": 0.93, "RPBE": 0.82}, "top_over_the_element_eV": {"r²SCAN": 3.24, "PBEsol": 2.96, "RPBE": 3.04}, "end_over_start_eV": {"r²SCAN": 0.45, "PBEsol": 0.47, "RPBE": 0.34}, "log10_of_the_hop's_rate_per_s": {"100 °C": {"r²SCAN": -0.2, "PBEsol": 0.4, "RPBE": 1.8, "spread": 2.0}, "400 °C": {"r²SCAN": 5.9, "PBEsol": 6.2, "RPBE": 7.0, "spread": 1.1}}, "in_r²SCAN": {"start's_distance_from_the_void_Å": 0.4, "at_the_start": {"neighbours": {"Si": {"count": 2, "shortest_Å": 2.36, "mean_Å": 2.39}, "Ta": {"count": 5, "shortest_Å": 2.57, "mean_Å": 2.79}, "W": {"count": 3, "shortest_Å": 2.57, "mean_Å": 2.93}}, "charge_e": -0.99, "volume_Å³": 16.6, "moment_μB": 0.0, "atoms_near": "Si -0.57 1.45 -1.77; Si -1.71 -1.32 1.10; W -1.15 1.25 1.92; Ta 2.11 0.42 -1.41; Ta 0.95 -0.84 2.34; Ta -1.55 -1.11 -1.91; Ta 0.49 -2.72 -0.41; W 1.56 1.94 1.35; Ta -2.84 1.45 -0.43; Si 0.84 -1.63 -2.79; W -0.60 3.32 0.24; W 3.40 -0.08 0.91"}, "host_atoms_displaced_over_1_Å_at_the_start": {}, "rise_in_the_cell's_pressure_on_insertion_GPa": 2.35, "estimated_change_at_a_relaxed_volume_eV": {"solution_energy": -0.12, "barrier": -0.09}, "at_the_top": {"neighbours": {"Si": {"count": 2, "shortest_Å": 2.48, "mean_Å": 2.59}, "Ta": {"count": 5, "shortest_Å": 2.6, "mean_Å": 2.91}, "W": {"count": 4, "shortest_Å": 2.58, "mean_Å": 2.8}}, "charge_e": -0.79, "volume_Å³": 16.7, "moment_μB": 0.0}, "moving_most_across_the_top": "Si, 2.5 Å from the guest", "at_the_end": {"neighbours": {"Si": {"count": 1, "shortest_Å": 2.49, "mean_Å": 2.49}, "Ta": {"count": 5, "shortest_Å": 2.71, "mean_Å": 2.88}, "W": {"count": 4, "shortest_Å": 2.68, "mean_Å": 2.84}}, "charge_e": -0.72, "volume_Å³": 17.6, "moment_μB": 0.0}, "jump_Å": 2.16, "neighbours_left_behind": 4, "other_atoms_that_moved_over_1_Å": ["Si 2.4", "Ta 1.2"], "band": [[0.0, 0.0], [0.1, 0.18], [0.2, 0.81], [0.4, 0.99], [0.5, 0.96], [0.7], [1.0, 0.83], [1.3, 0.55], [1.7, 0.37], [1.9, 0.44], [2.2, 0.43]], "band's_warnings": ["neb_end_point"], "other_bands'_tops_eV": ["2.65", "2.78", "2.65 (unfinished)", "2.78 (unfinished)"], "moved_with_spin": false, "rise_in_the_cell's_pressure_from_start_to_top_GPa": 0.76}}, {"cell": 2, "took_the_site_of_a_host_atom": "Si", "solution_energy_eV": {"r²SCAN": 2.48, "PBEsol": 2.2, "RPBE": 2.35}, "barrier_eV": {"r²SCAN": 0.99, "RPBE": 0.91}, "top_over_the_element_eV": {"r²SCAN": 3.47, "PBEsol": 3.22, "RPBE": 3.26}, "end_over_start_eV": {"r²SCAN": 0.83, "PBEsol": 0.91, "RPBE": 0.8}, "log10_of_the_hop's_rate_per_s": {"100 °C": {"r²SCAN": -0.4, "PBEsol": -0.9, "RPBE": 0.6, "spread": 1.5}, "400 °C": {"r²SCAN": 5.8, "PBEsol": 5.5, "RPBE": 6.3, "spread": 0.8}}, "in_r²SCAN": {"start's_distance_from_the_void_Å": 1.5, "at_the_start": {"neighbours": {"Si": {"count": 1, "shortest_Å": 2.37, "mean_Å": 2.37}, "Ta": {"count": 7, "shortest_Å": 2.7, "mean_Å": 2.9}, "W": {"count": 2, "shortest_Å": 2.61, "mean_Å": 2.85}}, "charge_e": -0.88, "volume_Å³": 18.2, "moment_μB": 0.0, "atoms_near": "Si 0.58 -0.55 -2.23; W 0.85 2.23 1.05; Ta -1.54 -1.97 1.01; Ta 0.71 -0.33 2.66; Ta -1.99 -0.91 -1.84; Ta -2.27 1.77 -0.61; Ta 2.55 0.87 -1.18; Ta 2.06 -2.06 0.69; W 0.13 -2.82 -1.26; Ta 0.10 1.90 -2.47; Si 2.92 0.29 1.49; Si -3.44 -0.14 0.63"}, "host_atoms_displaced_over_1_Å_at_the_start": {"Si": 1}, "rise_in_the_cell's_pressure_on_insertion_GPa": 2.45, "estimated_change_at_a_relaxed_volume_eV": {"solution_energy": -0.13, "barrier": -0.1}, "at_the_top": {"neighbours": {"Si": {"count": 2, "shortest_Å": 2.35, "mean_Å": 2.62}, "Ta": {"count": 6, "shortest_Å": 2.58, "mean_Å": 2.99}, "W": {"count": 1, "shortest_Å": 2.51, "mean_Å": 2.51}}, "charge_e": -0.79, "volume_Å³": 18.2, "moment_μB": 0.0, "atoms_near": "Si -1.57 1.73 0.23; W 2.25 0.30 -1.07; Ta -2.19 -0.73 1.16; Ta 1.65 -1.90 0.90; Ta -1.55 0.05 -2.38; Si 0.72 -0.45 2.76; Ta 0.27 2.30 2.06; Si 1.12 -1.84 -2.23; Si 0.28 2.07 -2.50; Ta 2.80 0.68 1.53; Ta -0.68 -3.33 -0.68"}, "moving_most_across_the_top": "the guest", "at_the_end": {"neighbours": {"Si": {"count": 2, "shortest_Å": 2.33, "mean_Å": 2.38}, "Ta": {"count": 6, "shortest_Å": 2.56, "mean_Å": 2.9}, "W": {"count": 2, "shortest_Å": 2.66, "mean_Å": 2.98}}, "charge_e": -0.97, "volume_Å³": 18.1, "moment_μB": 0.0}, "jump_Å": 3.17, "neighbours_left_behind": 7, "other_atoms_that_moved_over_1_Å": ["Si 1.8"], "band": [[0.0, 0.0], [0.4, 0.22], [0.8, 0.47], [1.3, 0.29], [1.5, 0.2], [1.7, 0.46], [2.0, 0.92], [2.5, 1.06], [2.9, 0.96], [3.2, 0.89]], "other_bands'_tops_eV": ["1.06", "1.61 (unfinished)", "2.02 (unfinished)", "2.34 (unfinished)"], "moved_with_spin": false, "rise_in_the_cell's_pressure_from_start_to_top_GPa": 0.83}}, {"cell": 3, "doubts": ["Some of these results are doubtful; see the notes after them."], "solution_energy_eV": {"r²SCAN": 1.66, "PBEsol": 1.26, "RPBE": 1.55}, "barrier_eV": {"r²SCAN": 1.15, "PBEsol": 1.19, "RPBE": 1.19}, "top_over_the_element_eV": {"r²SCAN": 2.8, "PBEsol": 2.45, "RPBE": 2.74}, "end_over_start_eV": {"r²SCAN": 0.95, "PBEsol": 1.06, "RPBE": 1.03}, "log10_of_the_hop's_rate_per_s": {"100 °C": {"r²SCAN": -2.6, "PBEsol": -3.2, "RPBE": -3.2, "spread": 0.6}, "400 °C": {"r²SCAN": 4.6, "PBEsol": 4.2, "RPBE": 4.2, "spread": 0.4}}, "host_settled_by_eV": {"r²SCAN": 0.33}, "in_r²SCAN": {"start's_distance_from_the_void_Å": 1.1, "at_the_start": {"neighbours": {"Si": {"count": 2, "shortest_Å": 2.62, "mean_Å": 2.69}, "Ta": {"count": 5, "shortest_Å": 2.62, "mean_Å": 2.77}, "W": {"count": 2, "shortest_Å": 2.9, "mean_Å": 3.0}}, "charge_e": -0.8, "volume_Å³": 18.2, "moment_μB": 0.0}, "host_atoms_displaced_over_1_Å_at_the_start": {"Ta": 1}, "rise_in_the_cell's_pressure_on_insertion_GPa": 1.91, "estimated_change_at_a_relaxed_volume_eV": {"solution_energy": -0.1, "barrier": 0.0}, "at_the_top": {"neighbours": {"Si": {"count": 2, "shortest_Å": 2.3, "mean_Å": 2.37}, "Ta": {"count": 5, "shortest_Å": 2.67, "mean_Å": 2.87}, "W": {"count": 3, "shortest_Å": 2.66, "mean_Å": 3.0}}, "charge_e": -0.97, "volume_Å³": 18.3, "moment_μB": 0.0}, "moving_most_across_the_top": "the guest", "at_the_end": {"neighbours": {"Si": {"count": 2, "shortest_Å": 2.35, "mean_Å": 2.39}, "Ta": {"count": 5, "shortest_Å": 2.63, "mean_Å": 2.86}, "W": {"count": 3, "shortest_Å": 2.57, "mean_Å": 2.8}}, "charge_e": -1.0, "volume_Å³": 17.5, "moment_μB": 0.0}, "jump_Å": 2.33, "neighbours_left_behind": 3, "other_atoms_that_moved_over_1_Å": ["Si 2.1", "Ta 1.4", "Ta 1.4"], "band": [[0.0, 0.0], [0.0, 0.11], [0.1, 0.14], [0.1, 0.26], [0.2, 0.17], [0.6, 0.45], [1.1, 0.74], [1.5, 0.92], [1.9], [2.2, 0.92], [2.3, 0.83]], "other_bands'_tops_eV": ["1.09", "1.59 (unfinished)", "1.97 (unfinished)"], "moved_with_spin": false, "rise_in_the_cell's_pressure_from_start_to_top_GPa": -0.03}, "notes_on_the_results": {"doubts": ["The host settled by 0.3 eV around this guest, so its cell is no longer quite the one that other guests met."]}}, {"cell": 3, "solution_energy_eV": {"r²SCAN": 1.86, "PBEsol": 1.51, "RPBE": 1.82}, "barrier_eV": {"r²SCAN": 1.22, "PBEsol": 1.35, "RPBE": 1.09}, "top_over_the_element_eV": {"r²SCAN": 3.09, "PBEsol": 2.86, "RPBE": 2.91}, "end_over_start_eV": {"r²SCAN": 0.17, "PBEsol": 0.28, "RPBE": 0.1}, "log10_of_the_hop's_rate_per_s": {"100 °C": {"r²SCAN": -3.6, "PBEsol": -5.4, "RPBE": -1.8, "spread": 3.6}, "400 °C": {"r²SCAN": 4.0, "PBEsol": 3.0, "RPBE": 5.0, "spread": 2.0}}, "in_r²SCAN": {"start's_distance_from_the_void_Å": 0.6, "at_the_start": {"neighbours": {"Si": {"count": 3, "shortest_Å": 2.42, "mean_Å": 2.54}, "Ta": {"count": 5, "shortest_Å": 2.61, "mean_Å": 2.95}, "W": {"count": 3, "shortest_Å": 2.8, "mean_Å": 2.89}}, "charge_e": -0.72, "volume_Å³": 16.7, "moment_μB": 0.0, "atoms_near": "Si 1.08 -0.70 -2.05; Si 0.90 -0.34 2.34; Ta -1.59 -0.53 2.00; Si 1.19 1.93 1.41; Ta -0.29 1.63 -2.10; Ta 1.65 -2.19 0.55; W -1.75 -1.00 -1.94; W -1.25 2.44 0.81; W 2.45 1.37 -1.09; Ta -1.19 -3.05 -0.14; Ta -3.22 1.04 -0.39; Si -3.29 -1.43 0.01"}, "host_atoms_displaced_over_1_Å_at_the_start": {"Si": 1}, "rise_in_the_cell's_pressure_on_insertion_GPa": 2.11, "estimated_change_at_a_relaxed_volume_eV": {"solution_energy": -0.1, "barrier": -0.13}, "at_the_top": {"neighbours": {"Si": {"count": 2, "shortest_Å": 2.46, "mean_Å": 2.55}, "Ta": {"count": 6, "shortest_Å": 2.62, "mean_Å": 3.08}, "W": {"count": 3, "shortest_Å": 2.67, "mean_Å": 2.82}}, "charge_e": -0.69, "volume_Å³": 17.5, "moment_μB": 0.0}, "moving_most_across_the_top": "Si, 2.5 Å from the guest", "at_the_end": {"neighbours": {"Si": {"count": 2, "shortest_Å": 2.5, "mean_Å": 2.75}, "Ta": {"count": 5, "shortest_Å": 2.65, "mean_Å": 2.84}, "W": {"count": 3, "shortest_Å": 2.75, "mean_Å": 2.81}}, "charge_e": -0.75, "volume_Å³": 17.8, "moment_μB": 0.0}, "jump_Å": 2.17, "neighbours_left_behind": 6, "other_atoms_that_moved_over_1_Å": ["Si 2.4"], "band": [[0.0, 0.0], [0.1, 0.16], [0.4, 0.48], [0.7, 0.7], [0.8, 1.1], [1.1, 1.2], [1.4, 1.32], [1.6, 0.91], [1.9, 0.48], [2.1, 0.3], [2.2, 0.23]], "other_bands'_tops_eV": ["2.28", "1.64 (unfinished)", "1.89 (unfinished)", "1.92 (unfinished)", "3.05 (unfinished)"], "moved_with_spin": false, "rise_in_the_cell's_pressure_from_start_to_top_GPa": 1.11}}], "run_times": ["a search for paths on the learned potential PET-MAD-S 1.6 (101 atoms): 4,424 s on 16 vCPUs (AMD EPYC).", "r²SCAN relaxations and elastic bands in our DFT code, for a guest in a void, 17 runs (101 atoms): 27 to 120 s each on one H100.", "searches for saddles and their ends with a learned potential, and not DFT, 7 runs (101 atoms): 19 to 83 s each on one shared H100.", "searches for lower electronic states, and single points in r²SCAN, PBEsol and RPBE, in our DFT code, 8 runs (100 to 101 atoms): 43 to 150 s each on one H100.", "a search for paths on the learned potential PET-MAD-S 1.6, 2 runs (101 atoms): 867 to 1,202 s each on 4 vCPUs (AMD EPYC).", "r²SCAN relaxation of an element's crystal in our DFT code (1 atoms): 8 s on 8 vCPUs (AMD EPYC).", "PBEsol relaxation of an element's crystal in our DFT code (1 atoms): 6 s on 8 vCPUs (AMD EPYC).", "RPBE relaxation of an element's crystal in our DFT code (1 atoms): 7 s on 8 vCPUs (AMD EPYC).", "searches for lower electronic states, and single points in r²SCAN, PBEsol and RPBE, in our DFT code, 2 runs (100 atoms): 38 to 43 s each on one H200."]}